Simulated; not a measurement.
{"formula": "Ni4PtSe8", "space_group": "C2/m", "property": "Bader charges", "method": {"name": "r²SCAN, with Bader's analysis of the density", "program": "our DFT code", "known_error": "In our tests on over 100 crystals, our DFT code's and VASP's mean charges of an element differed by 0.01 e in the median, and by about 0.3 e at most, in perchlorates, where our DFT code's match a calculation with all the electrons."}, "notes": ["Sites are numbered by element in the order of the structure's list, and are given only where an element's atoms differ by 0.05 e or more.", "A Bader charge is not an oxidation state: in a salt it's usually smaller, and in an alloy it also counts how the atoms share the space.", "Our own script averages the atoms' charges, and gives any maximum of the density on a bond between two like atoms of a non-metal or metalloid to those atoms.", "Electrons between the atoms, as in an electride, count as an atom's unless the density has a maximum there.", "The values leave out spin–orbit coupling."], "caution": "The crystal's structure or ground state is in some doubt; see the notes after the results.", "values": {"mean_charges_e": {"Ni": 0.51, "Pt": 0.07, "Se": -0.26}, "charges_of_unlike_sites_e": {"Se1": -0.29, "Se2": -0.28, "Se3": -0.24}, "mean_basin_volumes_Å3": {"Ni": 10.5, "Pt": 18.2, "Se": 22.8}}, "structure": {"cell": {"a": 11.01, "b": 7.125, "c": 8.183, "beta": 130.76}, "sites": [["Ni", "4g", 0, 0.2668, 0], ["Ni", "4i", 0.2655, 0, 0.512], ["Pt", "2c", 0, 0, 0.5], ["Se", "4i", 0.0197, 0, 0.8311], ["Se", "4i", 0.4652, 0, 0.1699], ["Se", "8j", 0.2193, 0.251, 0.6725]], "relaxed_in": "r²SCAN", "starting_structure": "a calculated one from the Alexandria database"}, "ground_state": {"method": "r²SCAN", "program": "our DFT code", "energy_above_hull_meV_per_atom": 82, "magnetic_order": "antiferromagnetic", "kind_of_order_is_decided_in_this_method": false}, "notes_on_the_results": {"notes": ["The remaining notes are on the crystal's structure and ground state.", "The magnetic order is undecided, since the lowest states are too close to rank with confidence. DFT often gives a metal weak moments that the real one lacks, so this one's may not be real."]}, "run_times": {"this_property": ["Our DFT code, r²SCAN single point with Bader charges (13 atoms, 360 k-points, spin-polarised): 4.6 min on 16 vCPUs (Intel Xeon)."]}}